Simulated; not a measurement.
{"formula": "BaP2", "space_group": "P2_1/c", "property": "large polarons", "method": {"name": "r²SCAN+rVV10, by Fröhlich's model and Feynman's solution of it, from the band masses, the Born charges and the vibrations at Γ, with the response to a field in r²SCAN", "program": "dft", "known_error": "In our tests on six simple semiconductors and halides, the electrons' coupling lay within 20% of the value that follows from measurements in five (listed by Devreese, arXiv:cond-mat/0004497) and was half of it in CuCl (whose measured phonon we took from memory), and holes, edges of d or f bands and compounds of Pb, Bi or Po weren't tested."}, "notes": ["Masses are in electron masses, at the polar phonons' energy from each band edge, and α is the Fröhlich coupling. The model leaves out short-range forces, which can trap a carrier whatever its α.", "Here k is in the reciprocal vectors of the cell that is given."], "caution": "Some of these results are doubtful; see the notes after them.", "structure": {"cell": {"a": 6.372, "b": 12.17, "c": 7.711, "beta": 126.73}, "sites": [["Ba", "2a", 0, 0, 0], ["Ba", "4e", 0.2731, 0.1611, 0.6666], ["P", "4e", 0.1764, 0.7054, 0.3473], ["P", "4e", 0.32, 0.6263, 0.9686], ["P", "4e", 0.4319, 0.6075, 0.3045]], "relaxed_in": "r²SCAN+rVV10", "starting_structure": "a calculated one from the Materials Project"}, "values": {"electron_frohlich_coupling": null, "electron_polaron_binding_meV": null, "electron_polaron_mass_m_e": null, "hole_frohlich_coupling": null, "hole_polaron_binding_meV": null, "hole_polaron_mass_m_e": null, "mean_longitudinal_polar_phonon_meV": null}, "ground_state": {"method": "r²SCAN+rVV10", "program": "dft", "energy_above_hull_meV_per_atom": 0, "magnetic_order": "none"}, "notes_on_the_results": {"notes": ["A polar vibration is so soft that the coupling depends on small errors in the forces. The lowest polar one lies at 2 cm⁻¹, and its kinetic energy is 51% Ba and 49% P. Adding (2.5 meV)² to the square of each vibration's energy changes the coupling by more than our limit of 8%.", "ε∞ is 9.44 and ε₀ is too large to be sure of, and 1/ε∞ − 1/ε₀, as a mean over directions, is 0.0628. The longitudinal polar modes that screen most lie between 1 and 24 meV. One mean stands for them only roughly. Of all this, only ε∞ counts as a value.", "Electrons, at Γ: the conductivity mass is 0.52, and α uses ⟨√m⟩² = 0.55. Summed over the polar modes, α is 2.01, and with a mean phonon of 10 meV the length √(ħ/2mω) is 25.9 Å. The polaron is bound by 21.4 meV, and its mass is 0.81. With the band's anisotropy, the coupling is taken to add to the polaron's mass as α = 2.31 would in a round band. By direction and band, the masses run from about 0.34 to 1.1 or more, so one mass stands for them only roughly. None of these numbers for the electrons counts as a value, since they rest on that soft vibration.", "Holes, at Γ: the conductivity mass is 0.74, and α uses ⟨√m⟩² = 0.76. Summed over the polar modes, α is 2.55, and with a mean phonon of 9 meV the length √(ħ/2mω) is 23.0 Å. The polaron is bound by 24.9 meV, and its mass is 1.2. Another valley at a point near k = (0.24, 0, 0.13), 0.05 eV further from the gap, is left out. None of these numbers for the holes counts as a value, since they rest on that soft vibration.", "The lowest vibration at Γ, at 2 cm⁻¹, is too near zero to tell whether the crystal would distort.", "With so narrow a calculated gap, ε∞ and a light band's mass can be far off, and the polarons' values with them.", "The remaining notes are on the crystal's structure and ground state.", "At its size, the gap in r²SCAN+rVV10 is typically 20 to 40% too narrow, by our tests, and can be under half the real one."]}, "run_times": {"this_property": ["r²SCAN+rVV10 finite-difference Γ-point phonons with their ground state, 2 runs (18 atoms): 4.9 min (84 k-points) and 17 min (324 k-points) on 16 vCPUs (AMD EPYC).", "r²SCAN DFPT permittivity and Born charges with their ground state (18 atoms, 84 k-points, further k-points of its own for the field's response): 1.8 min on 16 vCPUs (AMD EPYC).", "r²SCAN+rVV10 single point with band energies, 4 runs (18 atoms, 48 k-points): from 9 s (bands at 10 k-points) to 23 s (bands at 105 k-points) on 16 vCPUs (AMD EPYC), summing to 52 s.", "Together these used 6.5 vCPU-hours."]}}